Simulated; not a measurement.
{"series": "dissociative adsorption, as the strain changes (reaction: SiH₂Cl₂(g) → SiHCl₂* + H*; crystal: Si₀.₂₅Ge₀.₇₅; face: (001)-2×1; cover of the other sites: none; at the two atoms of one dimer (bare Si and bare Si))", "what_changes": "the strain", "about": "These values are gathered from the members' own records, and the series may have further members that aren't given here. A pair of members is compared in the methods that have both. The methods disagree on it if two put it in opposite orders, each by more than any stated margin, and it's otherwise too close to tell if one is within that margin. Signs are counted likewise. A percentage is null where the mean size is within the margin. Agreement between methods doesn't show that they're right.", "quantities": [{"quantity": "the barrier from the lowest earlier minimum on the surface to the saddle, in eV", "methods_and_checks": ["Plane-wave PAW DFT on slabs in the DFT code, with no zero-point terms. A learned potential proposed the structures, r²SCAN+rVV10 converged them, and any other method is a single point on those. This sort of step missed our check against measurements. Against 3 measured activation energies of hydrides' and HCl's sticking on Si(001) and Ge(001), with zero-point terms added and the lowest of our mechanisms for each, r²SCAN+rVV10 was off by 0.33 eV on average (98% of their mean size), and too low in each. On the same structures the error was 0.26 eV (77%) in HSE06-D3(BJ), 0.21 eV (62%) in rev-vdW-DF2, 0.19 eV (57%) in RPBE. An apparent activation energy of sticking is only a rough measure of the saddle's energy from the gas. RPBE has no dispersion term, so can put a state that dispersion binds, as it does a large adsorbed molecule, far too high. The methods' agreement is therefore also counted without it."], "members": [{"member": "that of growth on Si", "note": "Its own record lists a doubt.", "r²SCAN+rVV10": 0.18, "HSE06-D3(BJ)": 0.2, "rev-vdW-DF2": 0.25, "RPBE": 0.29}, {"member": "none", "note": "Its own record lists a doubt.", "r²SCAN+rVV10": 0.18, "HSE06-D3(BJ)": 0.22, "rev-vdW-DF2": 0.23, "RPBE": 0.09}], "agreement": {"margin": 0.03, "all methods but RPBE": {"on_each_member's_sign": {"agree": 2, "disagree": 0}, "on_each_pair's_order": {"agree": 0, "disagree": 0, "too_close_to_tell": 1}}, "all methods": {"on_each_member's_sign": {"agree": 2, "disagree": 0}, "on_each_pair's_order": {"agree": 0, "disagree": 0, "too_close_to_tell": 1}}, "HSE06-D3(BJ) against r²SCAN+rVV10": {"on_each_member's_sign": {"agree": 2, "disagree": 0}, "on_each_pair's_order": {"agree": 0, "disagree": 0, "too_close_to_tell": 1}, "mean_difference": 0.03, "mean_absolute_difference_as_percent_of_the_mean_size": 16.7, "mean_absolute_difference_in_changes_between_members_as_percent_of_their_mean_size": null}, "rev-vdW-DF2 against r²SCAN+rVV10": {"on_each_member's_sign": {"agree": 2, "disagree": 0}, "on_each_pair's_order": {"agree": 0, "disagree": 0, "too_close_to_tell": 1}, "mean_difference": 0.06, "mean_absolute_difference_as_percent_of_the_mean_size": 33.3, "mean_absolute_difference_in_changes_between_members_as_percent_of_their_mean_size": null}, "RPBE against r²SCAN+rVV10": {"on_each_member's_sign": {"agree": 2, "disagree": 0}, "on_each_pair's_order": {"agree": 0, "disagree": 0, "too_close_to_tell": 1}, "mean_difference": 0.01, "mean_absolute_difference_as_percent_of_the_mean_size": 55.6, "mean_absolute_difference_in_changes_between_members_as_percent_of_their_mean_size": null}}}, {"quantity": "the largest rise on the whole way from the reactants to the products, any desorption included, in eV", "methods_and_checks": ["Plane-wave PAW DFT on slabs in the DFT code, with no zero-point terms. A learned potential proposed the structures, r²SCAN+rVV10 converged them, and any other method is a single point on those. This sort of step missed our check against measurements. Against 3 measured activation energies of hydrides' and HCl's sticking on Si(001) and Ge(001), with zero-point terms added and the lowest of our mechanisms for each, r²SCAN+rVV10 was off by 0.33 eV on average (98% of their mean size), and too low in each. On the same structures the error was 0.26 eV (77%) in HSE06-D3(BJ), 0.21 eV (62%) in rev-vdW-DF2, 0.19 eV (57%) in RPBE. An apparent activation energy of sticking is only a rough measure of the saddle's energy from the gas. RPBE has no dispersion term, so can put a state that dispersion binds, as it does a large adsorbed molecule, far too high. The methods' agreement is therefore also counted without it."], "members": [{"member": "that of growth on Si", "note": "Its own record lists a doubt.", "r²SCAN+rVV10": 0.18, "HSE06-D3(BJ)": 0.2, "rev-vdW-DF2": 0.25, "RPBE": 0.45}, {"member": "none", "note": "Its own record lists a doubt.", "r²SCAN+rVV10": 0.18, "HSE06-D3(BJ)": 0.22, "rev-vdW-DF2": 0.23, "RPBE": 0.39}], "agreement": {"margin": 0.03, "all methods but RPBE": {"on_each_member's_sign": {"agree": 2, "disagree": 0}, "on_each_pair's_order": {"agree": 0, "disagree": 0, "too_close_to_tell": 1}}, "all methods": {"on_each_member's_sign": {"agree": 2, "disagree": 0}, "on_each_pair's_order": {"agree": 0, "disagree": 0, "too_close_to_tell": 1}}, "HSE06-D3(BJ) against r²SCAN+rVV10": {"on_each_member's_sign": {"agree": 2, "disagree": 0}, "on_each_pair's_order": {"agree": 0, "disagree": 0, "too_close_to_tell": 1}, "mean_difference": 0.03, "mean_absolute_difference_as_percent_of_the_mean_size": 16.7, "mean_absolute_difference_in_changes_between_members_as_percent_of_their_mean_size": null}, "rev-vdW-DF2 against r²SCAN+rVV10": {"on_each_member's_sign": {"agree": 2, "disagree": 0}, "on_each_pair's_order": {"agree": 0, "disagree": 0, "too_close_to_tell": 1}, "mean_difference": 0.06, "mean_absolute_difference_as_percent_of_the_mean_size": 33.3, "mean_absolute_difference_in_changes_between_members_as_percent_of_their_mean_size": null}, "RPBE against r²SCAN+rVV10": {"on_each_member's_sign": {"agree": 2, "disagree": 0}, "on_each_pair's_order": {"agree": 0, "disagree": 0, "too_close_to_tell": 1}, "mean_difference": 0.24, "mean_absolute_difference_as_percent_of_the_mean_size": 133.3, "mean_absolute_difference_in_changes_between_members_as_percent_of_their_mean_size": null}}}, {"quantity": "the saddle's energy from the gas, in eV", "methods_and_checks": ["Plane-wave PAW DFT on slabs in the DFT code, with no zero-point terms. A learned potential proposed the structures, r²SCAN+rVV10 converged them, and any other method is a single point on those. This sort of step missed our check against measurements. Against 3 measured activation energies of hydrides' and HCl's sticking on Si(001) and Ge(001), with zero-point terms added and the lowest of our mechanisms for each, r²SCAN+rVV10 was off by 0.33 eV on average (98% of their mean size), and too low in each. On the same structures the error was 0.26 eV (77%) in HSE06-D3(BJ), 0.21 eV (62%) in rev-vdW-DF2, 0.19 eV (57%) in RPBE. An apparent activation energy of sticking is only a rough measure of the saddle's energy from the gas. RPBE has no dispersion term, so can put a state that dispersion binds, as it does a large adsorbed molecule, far too high. The methods' agreement is therefore also counted without it."], "members": [{"member": "that of growth on Si", "note": "Its own record lists a doubt.", "r²SCAN+rVV10": -0.2, "HSE06-D3(BJ)": -0.33, "rev-vdW-DF2": -0.08, "RPBE": 0.45}, {"member": "none", "note": "Its own record lists a doubt.", "r²SCAN+rVV10": -0.22, "HSE06-D3(BJ)": -0.35, "rev-vdW-DF2": -0.12, "RPBE": 0.39}], "agreement": {"margin": 0.03, "all methods but RPBE": {"on_each_member's_sign": {"agree": 2, "disagree": 0}, "on_each_pair's_order": {"agree": 0, "disagree": 0, "too_close_to_tell": 1}}, "all methods": {"on_each_member's_sign": {"agree": 0, "disagree": 2}, "on_each_pair's_order": {"agree": 0, "disagree": 0, "too_close_to_tell": 1}}, "HSE06-D3(BJ) against r²SCAN+rVV10": {"on_each_member's_sign": {"agree": 2, "disagree": 0}, "on_each_pair's_order": {"agree": 0, "disagree": 0, "too_close_to_tell": 1}, "mean_difference": -0.13, "mean_absolute_difference_as_percent_of_the_mean_size": 61.9, "mean_absolute_difference_in_changes_between_members_as_percent_of_their_mean_size": null}, "rev-vdW-DF2 against r²SCAN+rVV10": {"on_each_member's_sign": {"agree": 2, "disagree": 0}, "on_each_pair's_order": {"agree": 0, "disagree": 0, "too_close_to_tell": 1}, "mean_difference": 0.11, "mean_absolute_difference_as_percent_of_the_mean_size": 52.4, "mean_absolute_difference_in_changes_between_members_as_percent_of_their_mean_size": null}, "RPBE against r²SCAN+rVV10": {"on_each_member's_sign": {"agree": 0, "disagree": 2}, "on_each_pair's_order": {"agree": 0, "disagree": 0, "too_close_to_tell": 1}, "mean_difference": 0.63, "mean_absolute_difference_as_percent_of_the_mean_size": 300.0, "mean_absolute_difference_in_changes_between_members_as_percent_of_their_mean_size": null}}}, {"quantity": "the adsorption energy, in eV", "methods_and_checks": ["Plane-wave PAW DFT on slabs in the DFT code, with no zero-point terms. A learned potential proposed the structures, r²SCAN+rVV10 converged them, and any other method is a single point on those. This sort of step missed our check against measurements. Against 3 measured activation energies of hydrides' and HCl's sticking on Si(001) and Ge(001), with zero-point terms added and the lowest of our mechanisms for each, r²SCAN+rVV10 was off by 0.33 eV on average (98% of their mean size), and too low in each. On the same structures the error was 0.26 eV (77%) in HSE06-D3(BJ), 0.21 eV (62%) in rev-vdW-DF2, 0.19 eV (57%) in RPBE. An apparent activation energy of sticking is only a rough measure of the saddle's energy from the gas. RPBE has no dispersion term, so can put a state that dispersion binds, as it does a large adsorbed molecule, far too high. The methods' agreement is therefore also counted without it."], "members": [{"member": "that of growth on Si", "note": "Its own record lists a doubt.", "r²SCAN+rVV10": -0.38, "HSE06-D3(BJ)": -0.53, "rev-vdW-DF2": -0.33, "RPBE": 0.16}, {"member": "none", "note": "Its own record lists a doubt.", "r²SCAN+rVV10": -0.4, "HSE06-D3(BJ)": -0.58, "rev-vdW-DF2": -0.35, "RPBE": 0.3}], "agreement": {"margin": 0.03, "all methods but RPBE": {"on_each_member's_sign": {"agree": 2, "disagree": 0}, "on_each_pair's_order": {"agree": 0, "disagree": 0, "too_close_to_tell": 1}}, "all methods": {"on_each_member's_sign": {"agree": 0, "disagree": 2}, "on_each_pair's_order": {"agree": 0, "disagree": 1}}, "HSE06-D3(BJ) against r²SCAN+rVV10": {"on_each_member's_sign": {"agree": 2, "disagree": 0}, "on_each_pair's_order": {"agree": 0, "disagree": 0, "too_close_to_tell": 1}, "mean_difference": -0.165, "mean_absolute_difference_as_percent_of_the_mean_size": 42.3, "mean_absolute_difference_in_changes_between_members_as_percent_of_their_mean_size": null}, "rev-vdW-DF2 against r²SCAN+rVV10": {"on_each_member's_sign": {"agree": 2, "disagree": 0}, "on_each_pair's_order": {"agree": 0, "disagree": 0, "too_close_to_tell": 1}, "mean_difference": 0.05, "mean_absolute_difference_as_percent_of_the_mean_size": 12.8, "mean_absolute_difference_in_changes_between_members_as_percent_of_their_mean_size": null}, "RPBE against r²SCAN+rVV10": {"on_each_member's_sign": {"agree": 0, "disagree": 2}, "on_each_pair's_order": {"agree": 0, "disagree": 0, "too_close_to_tell": 1}, "mean_difference": 0.62, "mean_absolute_difference_as_percent_of_the_mean_size": 159.0, "mean_absolute_difference_in_changes_between_members_as_percent_of_their_mean_size": null}}}, {"quantity": "the reaction energy, in eV", "methods_and_checks": ["Plane-wave PAW DFT on slabs in the DFT code, with no zero-point terms. A learned potential proposed the structures, r²SCAN+rVV10 converged them, and any other method is a single point on those. This sort of step missed our check against measurements. Against 3 measured activation energies of hydrides' and HCl's sticking on Si(001) and Ge(001), with zero-point terms added and the lowest of our mechanisms for each, r²SCAN+rVV10 was off by 0.33 eV on average (98% of their mean size), and too low in each. On the same structures the error was 0.26 eV (77%) in HSE06-D3(BJ), 0.21 eV (62%) in rev-vdW-DF2, 0.19 eV (57%) in RPBE. An apparent activation energy of sticking is only a rough measure of the saddle's energy from the gas. RPBE has no dispersion term, so can put a state that dispersion binds, as it does a large adsorbed molecule, far too high. The methods' agreement is therefore also counted without it."], "members": [{"member": "that of growth on Si", "note": "Its own record lists a doubt. In RPBE another of its products lies lower.", "r²SCAN+rVV10": -2.41, "HSE06-D3(BJ)": -2.55, "rev-vdW-DF2": -2.13, "RPBE": -1.46}, {"member": "none", "note": "Its own record lists a doubt.", "r²SCAN+rVV10": -2.49, "HSE06-D3(BJ)": -2.59, "rev-vdW-DF2": -2.24, "RPBE": -1.6}], "agreement": {"margin": 0.03, "all methods but RPBE": {"on_each_member's_sign": {"agree": 2, "disagree": 0}, "on_each_pair's_order": {"agree": 1, "disagree": 0}}, "all methods": {"on_each_member's_sign": {"agree": 2, "disagree": 0}, "on_each_pair's_order": {"agree": 1, "disagree": 0}}, "HSE06-D3(BJ) against r²SCAN+rVV10": {"on_each_member's_sign": {"agree": 2, "disagree": 0}, "on_each_pair's_order": {"agree": 1, "disagree": 0}, "mean_difference": -0.12, "mean_absolute_difference_as_percent_of_the_mean_size": 4.9, "mean_absolute_difference_in_changes_between_members_as_percent_of_their_mean_size": 50.0}, "rev-vdW-DF2 against r²SCAN+rVV10": {"on_each_member's_sign": {"agree": 2, "disagree": 0}, "on_each_pair's_order": {"agree": 1, "disagree": 0}, "mean_difference": 0.265, "mean_absolute_difference_as_percent_of_the_mean_size": 10.8, "mean_absolute_difference_in_changes_between_members_as_percent_of_their_mean_size": 37.5}, "RPBE against r²SCAN+rVV10": {"on_each_member's_sign": {"agree": 2, "disagree": 0}, "on_each_pair's_order": {"agree": 1, "disagree": 0}, "mean_difference": 0.92, "mean_absolute_difference_as_percent_of_the_mean_size": 37.6, "mean_absolute_difference_in_changes_between_members_as_percent_of_their_mean_size": 75.0}}}]}